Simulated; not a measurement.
{"formula": "Ti3Rh2Si3", "space_group": "Cmcm", "property": "relaxed structure and formation energy", "method": {"name": "r²SCAN", "program": "dft", "known_error": "On alloys and other crystals with few anions or none in our tests, it missed measured formation enthalpies by 0.05 eV per atom and volumes by 1.5% on average. Its competing phases and elements may have used any of our builds. Put on one zero, their energies agreed within 0.13 meV per atom in nine of ten, but about one magnetic run in fifty ended in another state."}, "notes": ["The hull is built from a list of measured and predicted phases of these elements, in the same method. Most of those were relaxed by a learned potential and then loosely by DFT, which in a few left the potential's cell as it was.", "In our tests the cohesive energies of 22 transition metals missed by 0.4 eV per atom on average, and a compound carries its elements' errors in proportion.", "The states at the Fermi level are averaged over about 0.1 eV.", "A label such as Ti1 counts that element's sites, in the structure's order.", "The formation energy is relative to ω-Ti (lower in r²SCAN than its usual form), fcc Rh and diamond Si.", "Our list of phases has no other structure of this formula, so none was compared."], "structure": {"cell": {"a": 3.77, "b": 10.037, "c": 12.42}, "sites": [["Ti", "4c", 0, 0.1449, 0.25], ["Ti", "8f", 0, 0.433, 0.1167], ["Rh", "8f", 0, 0.275, 0.5867], ["Si", "4c", 0, 0.8552, 0.25], ["Si", "8f", 0, 0.1008, 0.0447]], "relaxed_in": "r²SCAN", "before_relaxation": {"source": "a guess, made by putting other elements into a known structure and scaling its cell", "space_group": "Cmcm", "cell": {"a": 3.76, "b": 9.713, "c": 12.501}, "sites": [["Ti", "4c", 0, 0.1351, 0.25], ["Ti", "8f", 0, 0.4249, 0.1174], ["Rh", "8f", 0, 0.2821, 0.5826], ["Si", "4c", 0, 0.8352, 0.25], ["Si", "8f", 0, 0.1111, 0.0409]]}}, "values": {"formation_energy_eV_per_atom": -0.916, "energy_above_hull_meV_per_atom": 53, "cohesive_energy_eV_per_atom": 5.78, "band_gap_eV": 0.0, "states_at_fermi_level_per_eV_per_atom": 0.66, "unenhanced_sommerfeld_coefficient_mJ_per_K2_per_mol_of_atoms": 1.56, "density_g_per_cm3": 6.13, "volume_Å3_per_atom": 14.69, "magnetic_order": "none", "dimensions_of_bonding": 3, "is_polar": false, "nearest_neighbours_Å": {"Si–Si": 2.31, "Rh–Si": 2.32, "Ti–Si": 2.59}, "neighbours": {"Ti1": "5 Si (2 at 2.59, 2 at 2.83 and 1 at 2.91 Å), 4 Rh at 2.88 Å and 6 Ti (4 at 3.29 and 2 at 3.33 Å)", "Ti2": "6 Si (2 at 2.63, 2 at 2.68 and 2 at 2.77 Å), 4 Rh (2 at 2.84, 1 at 2.95 and 1 at 2.98 Å) and 5 Ti at 3.19 to 3.33 Å", "Rh": "4 Si (2 at 2.32, 1 at 2.39 and 1 at 2.41 Å), 6 Ti at 2.84 to 2.98 Å and 2 Rh at 2.91 Å", "Si1": "2 Rh at 2.41 Å and 7 Ti (4 at 2.63, 2 at 2.83 and 1 at 2.91 Å)", "Si2": "1 Si at 2.31 Å, 3 Rh (2 at 2.32 and 1 at 2.39 Å) and 5 Ti (1 at 2.59, 2 at 2.68 and 2 at 2.77 Å)"}, "lowest_mixture_of_other_formulas": [{"formula": "TiRhSi", "space_group": "Pnma", "share_of_atoms": 0.75, "formation_energy_eV_per_atom": -1.026, "structure_is_from": "the Materials Project"}, {"formula": "TiSi", "space_group": "Pnma", "share_of_atoms": 0.25, "formation_energy_eV_per_atom": -0.796, "structure_is_from": "the Materials Project"}], "energy_above_that_mixture_meV_per_atom": 53}, "notes_on_the_results": {"notes": ["DFT reaches this structure both by itself and after a learned potential has taken the relaxation's first steps. No distortion of lower symmetry was looked for, except any that an order of spins or orbitals brings, so the crystal may be unstable against one.", "No lower state came from starting with parallel or opposed spins."]}, "run_times": {"relaxation_and_ground_state": ["The learned potential PET-MAD, first guess at the structure, which DFT may not use (16 atoms): 10 s on 4 vCPUs (AMD EPYC).", "r²SCAN single point, 3 runs (16 atoms): from 13 s (180 k-points, light settings) to 39 s (40 k-points, spin-polarised) on 4 vCPUs, summing to 81 s.", "r²SCAN single point, 9 runs: from 9 s (16 atoms, 180 k-points, spin-polarised, light settings) to 33 s (32 atoms, 90 k-points, spin-polarised, light settings) on 16 vCPUs, summing to 2.8 min.", "r²SCAN relaxation, 2 runs (16 atoms, 6 steps): 10 s (80 k-points) and 17 s (160 k-points) on 16 vCPUs.", "r²SCAN single point with band energies (16 atoms, 192 k-points, bands at 198 k-points): 18 s on 16 vCPUs (Intel Xeon).", "Together these used 63 vCPU-minutes."]}}